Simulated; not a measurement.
{"formula": "SrCrF5", "space_group": "C2/c", "property": "band gap", "method": {"name": "HSE06, without phonons or spin–orbit coupling", "program": "dft", "known_error": "In our tests on 44 magnetic insulators of 3d metals, HSE06 missed the measured gap, mostly an edge of absorption, by 0.7 eV on average, and was usually too wide."}, "notes": ["Excitations within a partly filled d shell can absorb light far below this gap.", "Coordinates of k are in the reciprocal axes of the conventional cell.", "The remaining notes are on the crystal's structure and ground state.", "r²SCAN+U can choose the wrong magnetic order, or give one to a crystal that really has none."], "caution": "The crystal's structure or ground state is in some doubt; see the notes after the results.", "values": {"band_gap_eV": 5.07, "gap_type": "direct", "valence_top_at": "zone-boundary point k = (1, 0, 0)", "conduction_bottom_at": "zone-boundary point k = (1, 0, 0)", "least_direct_gap_eV": 5.07, "sizes_of_the_largest_moments_within_atomic_spheres_μB": {"Cr": 2.4}}, "structure": {"cell": {"a": 9.304, "b": 6.719, "c": 7.722, "beta": 114.6}, "sites": [["Sr", "4e", 0, 0.4531, 0.25], ["Cr", "4a", 0, 0, 0], ["F", "4e", 0, 0.0628, 0.25], ["F", "8f", 0.0124, 0.282, 0.9723], ["F", "8f", 0.2209, 0.0203, 0.613]], "relaxed_in": "r²SCAN+U (U = 1 eV on Cr)", "starting_structure": "a calculated one from the Alexandria database"}, "ground_state": {"method": "r²SCAN+U", "program": "dft", "energy_above_hull_meV_per_atom": 25, "band_gap_eV": 3.27, "magnetic_order": "antiferromagnetic"}, "notes_on_the_results": {"notes": ["The remaining notes are on the crystal's structure and ground state.", "The crystal lies 25 meV per atom above another structure of this formula, one built by analogy with a form of BaCrF₅, in space group P2_12_12_1.", "In rougher runs, whose k-points may differ, another magnetic order has nearly the lowest one's energy, and a gap in r²SCAN+U that is about 0.4 eV narrower."]}, "run_times": {"this_property": ["HSE06 single point with band energies (14 atoms, 30 k-points, bands at 6 k-points, spin-polarised): 38 s on 16 vCPUs (AMD EPYC)."]}}